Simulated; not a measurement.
{"formula": "Zn2InGa2", "space_group": "I4/mmm", "property": "Bader charges", "method": {"name": "r²SCAN, with Bader's analysis of the density", "program": "our DFT code", "known_error": "In our tests on over 100 crystals, our DFT code's and VASP's mean charges of an element differed by 0.01 e in the median, and by about 0.3 e at most, in perchlorates, where our DFT code's match a calculation with all the electrons."}, "notes": ["A Bader charge is not an oxidation state: in a salt it's usually smaller, and in an alloy it also counts how the atoms share the space.", "Our own script averages the atoms' charges, and gives any maximum of the density on a bond between two like atoms of a non-metal or metalloid to those atoms.", "Electrons between the atoms, as in an electride, count as an atom's unless the density has a maximum there."], "values": {"mean_charges_e": {"Zn": -0.13, "In": 0.34, "Ga": -0.04}, "mean_basin_volumes_Å3": {"Zn": 16.6, "In": 23.2, "Ga": 18.0}}, "structure": {"cell": {"a": 3.952, "c": 11.831}, "sites": [["Zn", "4e", 0, 0, 0.3964], ["In", "2a", 0, 0, 0], ["Ga", "4d", 0, 0.5, 0.25]], "relaxed_in": "r²SCAN", "starting_structure": "a calculated one from the Alexandria database"}, "ground_state": {"method": "r²SCAN", "program": "our DFT code", "energy_above_hull_meV_per_atom": 55, "magnetic_order": "none"}, "run_times": {"this_property": ["Our DFT code, r²SCAN single point with Bader charges (5 atoms, 972 k-points): 13 s on 4 vCPUs (AMD EPYC)."]}}